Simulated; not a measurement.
{"formula": "Cs(Cl2)(NO3)2", "space_group": "P-1", "property": "magnetic ground state among collinear orders", "method": {"name": "r²SCAN", "program": "dft", "known_error": "On oxides and halides that come out as metals without a U in our tests, it told rightly whether a magnet has a net moment or is an antiferromagnet in 25 of 44, and gave moments to 32 of 38 that have no magnetic order. Its competing phases and elements may have used any of our builds. Put on one zero, their energies agreed within 0.13 meV per atom in nine of ten, but about one magnetic run in fifty ended in another state."}, "notes": ["The moments are spins alone, and a site's is that within a sphere whose radius is about 0.4 of its atom's shortest bond.", "A label such as O1 counts that element's sites, in the structure's order.", "Without a U, r²SCAN can turn an insulating oxide or halide with moments into a metal.", "r²SCAN can give a metal moments that are too large, or that the real one lacks, and can choose the wrong order."], "caution": "Some of these results are doubtful; see the notes after them.", "structure": {"cell": {"a": 5.576, "b": 6.302, "c": 6.762, "alpha": 99.87, "beta": 109.99, "gamma": 100.53}, "sites": [["Cs", "1a", 0, 0, 0], ["N", "2i", 0.3202, 0.7775, 0.5375], ["Cl", "2i", 0.472, 0.5756, 0.1319], ["O", "2i", 0.1156, 0.7111, 0.3705], ["O", "2i", 0.3144, 0.8491, 0.7177], ["O", "2i", 0.4609, 0.2265, 0.4747]], "relaxed_in": "r²SCAN", "starting_structure": "a calculated one from the Alexandria database"}, "values": {"magnetic_order": "ferromagnetic", "kind_of_order_is_decided_in_this_method": false, "net_moment_μB_per_formula_unit": 1.0, "magnetisation_T": 0.055, "site_moments_μB": {"Cl": 0.04, "O1": 0.09, "O2": 0.08, "O3": 0.1}, "spin_polarisation_at_fermi_level_percent": -100, "whole_band_gap_of_the_insulating_spin_eV": 3.39, "list_of_orders": [{"order": "parallel spins", "energy_meV_per_magnetic_atom": 0}, {"order": "no moments", "energy_meV_per_magnetic_atom": 19.0}]}, "ground_state": {"method": "r²SCAN", "program": "dft", "energy_above_hull_meV_per_atom": 51}, "notes_on_the_results": {"notes": ["A rougher run with slight opposed spins ended close enough in energy to parallel spins that those may not be the lowest, so the kind of order isn't decided.", "By their coarse meshes of k-points, the list's energies can be several meV off.", "The polarisation is averaged over about 0.1 eV, and is negative since it favours the minority spin.", "This is the lowest state found from eight collinear starts. The list's distances and energies, per O, are from rougher runs with fewer k-points, on the structure relaxed from parallel spins. With the two compared states relaxed and with the full k-points, the best other state lies 16.4 meV per O higher. One rougher run, whose opposed spins are slight within the atomic spheres, ended 6.9 meV per O above parallel spins, and isn't counted among the other states. So parallel spins may lead by less or not at all.", "The ground state's Fermi level lies about 0.2 eV below a gap of about 2.8 eV, with 1 hole between them for every 11 atoms. It is a half-metal, with its gap in the majority spin."]}}